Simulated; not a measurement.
{"formula": "SrZrO3", "space_group": "I4/mcm", "property": "point defect", "of": {"defect": "Nb on Zr's site"}, "method": {"name": "HSE06 supercell at one k-point, with the atoms held where r²SCAN left them after a search in PBEsol, and corrected for its size", "program": "VASP 6.6.1, with our DFT code for the band gap and the permittivities, and pydefect 0.10.1 for the correction", "known_error": "Twenty donors' levels were 0.13 eV from measured ones on average, but the eight deeper than 0.1 eV were 0.3 off and the worst 1.2."}, "notes": ["Charges from +1 to −3 were calculated, in a supercell of 60 atoms whose images lie 10.0 Å apart. There, at one mean-value k-point, away from Γ, VASP relaxed 18 defect structures with PBEsol, and then, with r²SCAN, the best at each charge that the defect held. A relaxation stops, often at its first step in the second functional, once it is predicted to gain under 4 meV more in the first or 8 meV in the second, and that gain is counted. One that runs out of steps may have up to 50 meV left. The size correction (after Kumagai and Oba) uses a static permittivity of 30 to 52 by axis.", "Where Nb has a partly filled d or f shell, its levels are less sure, since its structures and spins are r²SCAN's, and a hybrid too can misplace such a shell.", "Each charge's spin was chosen in PBEsol, at a k-point that splits degenerate levels, so a higher one may be the true one. Only the nearest neighbours are listed, so longer bonds may be left out.", "The remaining notes are on the crystal's structure and ground state.", "A real form can lie above another if it is made at high pressure or temperature. DFT can also misrank two forms, as r²SCAN puts rutile above anatase, and hcp Co above bcc.", "The gap in r²SCAN is typically 20 to 30% too narrow, by our tests."], "caution": "Some of these results are doubtful; see the notes after them.", "structure": {"cell": {"a": 5.771, "c": 8.358}, "sites": [["Sr", "4b", 0, 0.5, 0.25], ["Zr", "4c", 0, 0, 0], ["O", "4a", 0, 0, 0.25], ["O", "8h", 0.192, 0.692, 0]], "relaxed_in": "r²SCAN", "starting_structure": "a calculated one from the Materials Project"}, "values": {"host_band_gap_eV": 5.22, "stable_charges": [1, 0, -1], "transition_levels": [{"charges": "+1/0", "above_valence_band_eV": 4.2, "below_conduction_band_eV": 1.02}, {"charges": "0/-1", "above_valence_band_eV": 4.69, "below_conduction_band_eV": 0.53}]}, "ground_state": {"method": "r²SCAN", "program": "our DFT code", "energy_above_hull_meV_per_atom": 10, "magnetic_order": "none"}, "notes_on_the_results": {"notes": ["The perfect crystal gains by a distortion that a defect or a carrier set off in another calculation, so it is probably unstable at 0 K, and these numbers are for the undistorted form.", "VASP then ran HSE06 on four of the defect's structures and on the perfect cell, with the atoms held. Those are the states that were stable in r²SCAN or might become so, and the hybrid hasn't tested any other charge. The valence-band top is the perfect cell's highest level, moved by r²SCAN's step from its k-point to the true top, and the gap of 5.2 eV is HSE06's by our DFT code.", "As the Fermi level rises through the gap, the defect's charge goes from +1 to 0, then −1. (+1/0) lies 4.20 eV above the valence-band top and 1.02 eV below the conduction-band bottom. (0/−1) lies 4.69 eV above the valence-band top and 0.53 eV below the conduction-band bottom.", "Counting from the valence-band top, the study from r²SCAN's energies, in the same gap, has (+1/0) at 4.34 eV; (0/−1) at 4.67 eV; (−1/−2) at 5.13 eV.", "At a charge of +1, it has 6 O at 2.02 Å, where Zr had 6 O at 2.09 Å. At a charge of 0, with one unpaired electron and 85% of the atoms' spin on one Nb, it has 6 O at 2.02 to 2.10 Å, where Zr had 6 O at 2.09 Å. At a charge of −1, with two unpaired electrons and 85% of the atoms' spin on one Nb, it has 6 O at 2.10 to 2.15 Å, where Zr had 6 O at 2.09 Å.", "HSE06 often makes so wide a gap too narrow, by a few tenths of an eV or, in the widest, by over 2 eV, so levels may lie further from one edge or both than is given, and one just inside the true gap may be missed.", "The remaining notes are on the crystal's structure and ground state.", "The crystal lies 10 meV per atom above another structure of this formula, a measured one (COD 1528398) in space group Pnma."]}, "run_times": {"this_property": ["Our DFT code, r²SCAN single point (10 atoms, 75 k-points): 4 s on 4 vCPUs (AMD EPYC).", "Our DFT code, HSE06 single point with band energies (10 atoms, 75 k-points, bands at 3 k-points): 31 s on 16 vCPUs (AMD EPYC).", "Our DFT code, r²SCAN single point with band energies (10 atoms, 5×5×5 k-mesh, bands at 4 k-points): 5 s on 4 vCPUs (AMD EPYC).", "Our DFT code, r²SCAN DFPT Γ-point phonons, permittivity and Born charges with their ground state (10 atoms, 75 k-points, further k-points of its own for the field's response): 15 s on 16 vCPUs (AMD EPYC).", "pydefect, finite-size charge corrections, 23 runs: 1 to 3 s each on 4 vCPUs (AMD EPYC), summing to 50 s.", "Its runs, timed or not, include those on the perfect crystal, and the semilocal search for the defect's structures."]}}